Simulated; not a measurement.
{"formula": "TlBiS2", "space_group": "R-3m", "property": "relaxed structure and ground state", "method": {"name": "SCAN", "program": "VASP 6.6.1", "in_general": "The crystal is relaxed with density functional theory in VASP, a plane-wave PAW code, using SCAN, a meta-GGA functional, with spin. DFT starts from a learned potential's guess (PET-MAD or PET-OMat) where that lies near the starting structure, and from the starting structure too where the guess goes far. A few collinear magnetic orders are tried wherever a moment survives, and the relaxation keeps the starting symmetry unless such an order lowers it. All this is at 0 K, for perfectly ordered crystals, without zero-point energy, spin–orbit coupling, a Hubbard U or long-range dispersion forces. VASP gives the energies, forces and stresses, and our own optimiser moves the atoms and the cell, with the stress corrected for the finite cutoff.", "caveats": ["Spin–orbit coupling, which is left out, may narrow or close this gap. In our tests on 266 insulators with bismuth, pooled over methods from PBE and r²SCAN to hybrids and G₀W₀, it took 0.45 eV off the gap in the median, and up to 1.7."]}, "structure": {"cell": {"a": 4.119, "c": 22.11}, "sites": [["Tl", "3a", 0, 0, 0], ["Bi", "3b", 0, 0, 0.5], ["S", "6c", 0, 0, 0.2374]], "relaxed_in": "SCAN", "starting_structure": "a measured one from the Crystallography Open Database", "before_relaxation": {"space_group": "R-3m", "cell": {"a": 4.104, "c": 21.872}, "sites": [["Tl", "3a", 0, 0, 0], ["Bi", "3b", 0, 0, 0.5], ["S", "6c", 0, 0, 0.2376]]}}, "values": {"volume_Å3_per_atom": 27.07, "density_g_per_cm3": 7.32, "formation_energy_eV_per_atom": -0.408, "band_gap_eV": 0.6, "least_direct_gap_eV": 0.6, "magnetic_order": "none"}, "measured": ["Measured at 295 K: a = 4.104 Å and c = 21.872 Å (Teske and Bensch, Acta Crystallographica E, 2006; COD 2209681). The relaxed volume is 1.8% larger. In the measured cell, the relaxed fractional coordinates put every atom within 0.01 Å of its measured place."], "notes_on_the_results": {"notes": ["Relaxed TlBiS₂: space group R-3m, 4 atoms in the primitive cell, 27.07 Å³ per atom, 7.32 g/cm³", "Neighbours: Tl has 6 S at 3.19 Å [TlS₆ octahedron, angles 81 to 99°]. Bi has 6 S at 2.85 Å [BiS₆ octahedron]. S has 3 Bi at 2.85 Å and 3 Tl at 3.19 Å.", "Formation energy: −0.408 eV per atom, from hcp Tl (space group P6_3/mmc), rhombohedral Bi (space group R-3m) and orthorhombic S₈ (space group Fddd).", "Magnetism: no moments survive from a start with parallel spins.", "Band gap (SCAN): 0.60 eV, direct, at Γ. Spin–orbit coupling, which is left out, may narrow or close this gap. In our tests on 266 insulators with bismuth, pooled over methods from PBE and r²SCAN to hybrids and G₀W₀, it took 0.45 eV off the gap in the median, and up to 1.7."]}, "run_times": {"this_calculation": ["VASP, SCAN single point (4 atoms, 49 k-points, spin-polarised, light settings): 37 s on 4 vCPUs (AMD EPYC).", "The learned potential PET-OMat, finite-difference Hessian to precondition DFT's relaxation, 2 runs (4 atoms): 11 to 12 s each on 4 vCPUs (AMD EPYC).", "VASP, SCAN relaxation, 2 runs (4 atoms, 3 steps): 1.7 min (108 k-points) and 2.0 min (196 k-points) on 4 vCPUs (AMD EPYC).", "VASP, SCAN single point with band energies (4 atoms, 196 k-points, bands at 164 k-points): 3.4 min on 4 vCPUs (AMD EPYC).", "Together these used 33 vCPU-minutes."]}}